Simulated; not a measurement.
{"step": "Hf(NH2)Cl4* → Hf(NH)Cl4* + H*", "face": "HfN(100)", "about": "Part of a network of reactions for the thermal atomic layer deposition of HfN on itself. The slab was cut from the crystal at rev-vdW-DF2's lattice (a = 4.529 Å), and is 6.9 Å thick, with its lowest 50% of atoms held and Hf and N outermost. In rev-vdW-DF2 it had the lowest surface energy of 6 endings with the film's own formula, of 6 low-index faces that aren't polar, each in its smallest cell. In rev-vdW-DF2's tests of this slab with Cl, CO and an adatom, a finer k-mesh than the energies' moved an energy of adsorption by up to 0.02 eV (1.1%), a wider cell (where the site was the same) by 0.01 eV (0.6%), and more held layers by 0.07 eV (3.0%), where the percentages are of those energies' mean size. Its low work function can bring the program's warning of density in the vacuum, but 7.5 Å more vacuum moved the energies of NH₃, NH₂ and Br by at most 0.001 eV (0.1% of their binding). Vibrations are taken on a rigid slab, so by the reduced mass the stretch of a bond to one of its N, other than H's, can be a quarter or more too low.", "method": "Plane-wave PAW DFT in our DFT code. rev-vdW-DF2 made the structures and vibrations, from starts that learned potentials proposed, and r²SCAN+rVV10, optB88-vdW and RPBE are single points on those structures. optB88-vdW is close kin to rev-vdW-DF2, so their agreement shows little, and RPBE has no dispersion, so it binds large fragments too weakly. A star marks what is adsorbed. Each fragment is alone in its cell on a clean face, where a film that grows is crowded and rough. Energies are electronic, with no zero-point energy unless they say so. The slab is Hf40N40, with its lowest 40 atoms held, in a cell of 1.03 nm² by 25 Å, with a dipole correction. Its k-mesh is 2×2 shifted for structures and 3×3 for energies, which are extrapolated from a Gaussian smearing of 0.2 eV. Each energy had a search for lower electronic states. rev-vdW-DF2's also tested for a magnet, and the other methods have spin only where it found one. Wavenumbers are with the slab held still, so by the reduced mass the stretch of a bond to one of its atoms is too low, by up to about half where that atom is much the lighter. Reactants and products are each at their lowest found, and apart, from runs that aren't among those timed here. Atoms count as bonded within 1.22 times the sum of their covalent radii plus 0.1 Å, and hollows of different stacking aren't told apart.", "search": "The learned potential PET-MAD began 18 scans and 40 guesses with the bonds half made, and refined the lowest, which it also tried at 24 other places. Another learned potential climbed from 32 copies of the lowest tops. DFT tried 2 of the lowest paths, and a lower one may exist. Moves between sites and conformers are taken to be faster than the step. One calculator jumped between all these structures, which is the likely cause of any warning on its trajectory's energy.", "known_errors": ["Against 15 barriers of small molecules on Ru, Rh, Ir and NiAl, derived from measurements (three are those of functionals that match molecular beams, one of them RPBE), the mean absolute error was 0.41 eV (46% of the mean size) in rev-vdW-DF2, 0.50 (55%) in r²SCAN+rVV10, 0.35 (39%) in optB88-vdW and 0.16 (18%) in RPBE. On average rev-vdW-DF2 put the 7 from the gas 0.56 eV (77%) too low, the 5 splittings on the surface 0.29 eV (31%) too low and the 3 recombinations 0.28 eV (22%) too high. In rev-vdW-DF2, 29 differences between them of over 0.2 eV (0.87 on average) were 58% off, and 86% had the right sign. So rev-vdW-DF2 missed our pass mark (0.2 eV and 25%, with differences under 50% off and 85% right in sign). RPBE met it. Trends between faces are barely tested. No measured case had a halogen, a precursor or a large ligand, or was on Mo or a silicide.", "In all 26 whole reactions that were checked against tabulated enthalpies (of metal halides, carbonyls and RuO₄), all four methods put the way from the gaseous precursor to the film too far uphill, by a mean 1.6 to 1.9 eV a molecule (47% to 57% of the mean size). Their spread doesn't show this error, and how it's shared among the steps is unknown.", "A random 162 steps were searched again on PET-MAD alone, about three times as hard and from another seed. In rev-vdW-DF2 its top was over 0.1 eV lower (about 14% of a typical barrier) in 24, and that much higher in 11. Only 10 of the lower ones were converged saddles that lead to the products, and those were at most 0.5 eV lower.", "As a test of the program alone, VASP made r²SCAN+rVV10 single points on the same structures for 1099 steps of smaller fragments without spin. Its barriers differed from our DFT code's by a mean 0.004 eV (0.6% of their mean size), and by at most 0.03."], "outcome": "The top is a saddle that was converged on DFT's forces, with a negative curvature along its mode. DFT relaxations from its two sides gave the structures before and after it. Those could stop at 0.05 eV/Å, so either may be a shelf and no true minimum.", "top_above_the_reactants_eV": {"rev-vdW-DF2": 1.35, "r²SCAN+rVV10": 1.38, "optB88-vdW": 1.41, "RPBE": 1.43, "range": "0.08 eV, 6% of their mean size (0.06 eV without RPBE)"}, "reaction_energy_eV": {"rev-vdW-DF2": -0.17, "r²SCAN+rVV10": -0.43, "optB88-vdW": -0.34, "RPBE": -0.34, "range": "0.26 eV, 81% of their mean size (0.26 eV without RPBE)", "signs": "agree"}, "rates": {"about": "By transition-state theory, at kT/h over the highest in free energy of the top and the two sides, with no tunnelling, diffusion or count of equivalent paths. Where two fragments meet, a constant is per site, and is to be multiplied by both coverages. The adsorbate's atoms vibrate harmonically on a rigid slab, with imaginary modes and those under 50 cm⁻¹ raised to that, which understates the entropy of what is loosely bound.", "°C": [200, 300, 400], "forward": {"rev-vdW-DF2_zero_point_change_to_the_top_eV": -0.15, "rev-vdW-DF2_prefactor_over_the_top_at_300_°C_per_s": "3.6e+12", "log10_rate_constant_per_s": {"rev-vdW-DF2": [-0.2, 2.0, 3.6], "r²SCAN+rVV10": [-0.6, 1.7, 3.4], "optB88-vdW": [-0.9, 1.5, 3.1], "RPBE": [-1.1, 1.3, 3.0], "range": [0.9, 0.7, 0.6], "range_without_RPBE": [0.7, 0.5, 0.5]}}, "backward": {"rev-vdW-DF2_zero_point_change_to_the_top_eV": 0.03, "rev-vdW-DF2_prefactor_over_the_top_at_300_°C_per_s": "2.8e+12", "log10_rate_constant_per_s": {"rev-vdW-DF2": [-4.1, -1.2, 0.8], "r²SCAN+rVV10": [-7.2, -3.8, -1.4], "optB88-vdW": [-6.5, -3.2, -0.9], "RPBE": [-6.7, -3.4, -1.0], "range": [3.1, 2.6, 2.2], "range_without_RPBE": [3.1, 2.6, 2.2]}}}, "in_rev-vdW-DF2": {"apart": {"Hf(NH2)Cl4*": "Hf to 4 Hf and 1 N; Cl to 1 Hf (×3); N to 1 Hf", "Hf(NH)Cl4*": "Hf to 4 Hf and 1 N; Cl to 1 Hf (×3); N to 1 Hf", "H*": "H to 1 Hf"}, "along_the_path": {"before": {"eV_against_the_top_on_the_structures_mesh": -1.33, "parting_N6–H7_Å": 1.03, "bonded": "Hf to 4 Hf and 1 N; Cl to 1 Hf (×3); N to 1 Hf"}, "top": {"eV_against_the_top_on_the_structures_mesh": 0.0, "parting_N6–H7_Å": 1.44, "bonded": "Hf to 4 Hf and 1 N; Cl to 1 Hf (×3); N to 1 Hf; H to 1 Hf and 1 N"}, "after": {"eV_against_the_top_on_the_structures_mesh": -0.3, "parting_N6–H7_Å": 2.21, "bonded": "Hf to 4 Hf and 1 N; Cl to 1 Hf (×3); N to 1 Hf; H to 1 N"}}, "at_the_top": {"bonds_to_the_slab_Å": {"Hf1–N(s)": [2.29], "Hf1–Hf(s)": [3.28, 3.36, 3.47, 3.5], "Cl2–Hf(s)": [2.58], "Cl3–Hf(s)": [2.56], "Cl4–Hf(s)": [2.57], "N6–Hf(s)": [2.16], "H7–N(s)": [1.28], "H7–Hf(s)": [2.17]}, "own_bonds_Å": {"Hf1–Cl2": 2.54, "Hf1–Cl3": 2.65, "Hf1–Cl4": 2.54, "Hf1–Cl5": 2.38, "Hf1–N6": 2.06, "N6–H8": 1.02}, "bader_charge_e": -1.1, "bader_charges_e": {"Hf1": 2.27, "Cl2": -0.69, "Cl3": -0.71, "Cl4": -0.69, "Cl5": -0.63, "N6": -1.44, "H7": 0.41, "H8": 0.36}, "work_function_eV": {"clean": 2.87, "with_it": 4.63}, "d_band_centre_of_the_bonded_atoms_when_clean_eV": 1.44, "largest_move_of_a_slab_atom_Å": 0.18, "wavenumbers_cm-1": "1388i 58 64 77 84 100 105 116 131 190 217 228 240 254 256 327 330 509 571 586 706 1138 1436 3404", "structure_Å": "Hf1 0.00 0.00 2.44; Cl2 1.49 2.06 2.50; Cl3 2.32 -1.28 2.54; Cl4 -1.08 -2.30 2.53; Cl5 -0.23 0.10 4.81; N6 -1.57 1.26 2.03; H7 -1.15 2.33 1.17; H8 -2.19 1.61 2.77; Hf(s) 1.23 1.88 -0.06; Hf(s) 2.16 -1.22 -0.02; Hf(s) -2.03 0.75 -0.02; Hf(s) -0.92 -2.25 -0.04; N(s) 0.11 -0.16 0.16; N(s) -0.90 2.91 0.06"}}, "run_times": ["a search for a fragment's poses with the learned potential PET-MAD (88 atoms): 406 s on 16 vCPUs (AMD EPYC).", "a search for a step's saddles with the learned potential PET-MAD (88 atoms): 630 s on 16 vCPUs (AMD EPYC).", "rev-vdW-DF2 search for a saddle and its ends in our DFT code, with the learned potential PET-MAD choosing the steps (88 atoms): 4,575 s on 16 vCPUs (Intel Xeon).", "rev-vdW-DF2 relaxation of a slab in our DFT code (80 atoms): 41 s on 16 vCPUs (AMD EPYC).", "rev-vdW-DF2 single point on a slab in our DFT code, with a search for lower electronic states, 3 runs (80 to 88 atoms): 50 to 641 s each on 16 vCPUs (AMD EPYC, Intel Xeon).", "r²SCAN+rVV10 single point on a slab in our DFT code, with a search for lower electronic states, 2 runs (80 to 88 atoms): 185 to 222 s each on 16 vCPUs (AMD EPYC).", "optB88-vdW single point on a slab in our DFT code, with a search for lower electronic states, 2 runs (80 to 88 atoms): 68 to 80 s each on 16 vCPUs (AMD EPYC).", "RPBE single point on a slab in our DFT code, with a search for lower electronic states, 2 runs (80 to 88 atoms): 60 to 88 s each on 16 vCPUs (AMD EPYC).", "searches for saddles and their ends with a learned potential, and not DFT (88 atoms): 17 s on one shared H100.", "rev-vdW-DF2 force constants of an adsorbate by finite differences in our DFT code, 2 runs (88 atoms): 592 to 2,682 s each on 16 vCPUs (AMD EPYC, Intel Xeon)."]}